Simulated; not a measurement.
{"formula": "Ru2Si", "space_group": "C2/m", "property": "band gap", "method": {"name": "HSE06, without phonons or spin–orbit coupling", "program": "dft", "known_error": "In our tests HSE06 closed several narrow gaps, of up to 0.3 eV, and an optical one of 0.75 eV. A zero can also be false where the real crystal has a lower symmetry."}, "caution": "The crystal's structure or ground state is in some doubt; see the notes after the results.", "values": {"band_gap_eV": 0.0}, "structure": {"cell": {"a": 10.109, "b": 2.833, "c": 5.633, "beta": 105.68}, "sites": [["Ru", "4i", 0.0279, 0, 0.2722], ["Ru", "4i", 0.3087, 0, 0.3524], ["Si", "4i", 0.3549, 0, 0.9563]], "relaxed_in": "r²SCAN", "starting_structure": "a calculated one from the Alexandria database"}, "ground_state": {"method": "r²SCAN", "program": "dft", "energy_above_hull_meV_per_atom": 61, "band_gap_eV": 0.0, "magnetic_order": "none"}, "notes_on_the_results": {"notes": ["The remaining notes are on the crystal's structure and ground state.", "Another structure of this formula, one from the Materials Project in space group Pnma, lies 22 meV per atom below the crystal."]}, "run_times": {"this_property": ["HSE06 single point with band energies (6 atoms, 225 k-points, bands at 12 k-points): 1.9 min on 16 vCPUs (AMD EPYC)."]}}